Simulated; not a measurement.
{"formula": "YAl", "space_group": "Cmcm", "property": "surface energy and work function", "of": {"face": "(1 1 0)", "termination": "Y, with Al at 1.17 Å beneath it as cut"}, "method": {"name": "r²SCAN on a slab", "program": "dft", "known_error": "In our r²SCAN tests on four faces of Fe and Ni, work functions were 0.25 to 1.0 eV too low, and Fe's mean surface energy matched measurement; other magnets' are untested."}, "notes": ["The slab was started in the crystal's magnetic order, and no other was tried at the face.", "The surface stress is rough: in our test on one face of a metal, it went from 0.8 to 1.9 N/m with the mesh and the thickness.", "The cut breaks 23.9 Y–Al (3.13 to 3.22 Å) and 15.9 Y–Y (3.77 to 3.89 Å) bonds per nm², for the two new faces together.", "The slab is bare and stoichiometric. A learned potential (PET-OMat) chose its cut and starting positions, from which r²SCAN relaxed it. A reconstruction may have been missed, and no other thickness was tried."], "caution": "The crystal's structure or ground state is in some doubt; see the notes after the results.", "structure": {"cell": {"a": 4.372, "b": 11.16, "c": 4.193}, "sites": [["Y", "4c", 0, 0.1407, 0.25], ["Al", "4c", 0, 0.4286, 0.25]], "relaxed_in": "r²SCAN", "starting_structure": "a calculated one from the Materials Project", "slab": {"atoms": 12, "thickness_A": 12.2, "surface_cell": {"a": 4.19, "b": 5.99, "gamma": 90.0}}}, "values": {"surface_energy_J_per_m2": 1.44, "work_function_eV": 2.39, "tensile_surface_stress_averaged_over_directions_N_per_m": -0.5, "outer_atoms_move_out_from_slab_middle_A": {"Y": -0.4}}, "ground_state": {"method": "r²SCAN", "program": "dft", "energy_above_hull_meV_per_atom": 9, "magnetic_order": "ferromagnetic"}, "notes_on_the_results": {"notes": ["The remaining notes are on the crystal's structure and ground state.", "The crystal lies 9 meV per atom above another structure of this formula, one built by analogy with a form of TbAl, in space group Pbcm.", "DFT often gives a metal weak moments that the real one lacks, so this one's may not be real."]}, "run_times": {"this_property": ["The learned potential PET-OMat, first guess at the structure, which DFT may not use (4 atoms): 10 s on 4 vCPUs (Intel Xeon).", "The learned potential PET-OMat, screening and relaxations of candidate slabs, 3 runs (at most 96 atoms): from 17 s (1 face) to 87 s (12 faces) on 16 vCPUs, summing to 2.3 min.", "r²SCAN relaxation in a fixed cell, 3 runs (12 atoms, spin-polarised, cell with vacuum, 4 steps): from 19 s to 31 s (both of those: 81 k-points) on 16 vCPUs (AMD EPYC), summing to 70 s.", "r²SCAN single point, 6 runs (spin-polarised): from 21 s (4 atoms, 2,028 k-points) to 45 s (12 atoms, 169 k-points, cell with vacuum) on 16 vCPUs (AMD EPYC), summing to 2.9 min.", "Together these used 1.7 vCPU-hours.", "These runs were for 3 cuts of its faces together."]}}